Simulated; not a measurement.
{"material": "amorphous Nb₀.₆Sc₀.₄O₂.₁ on GaN", "family": "amorphous insulators on GaN and silicon carbide", "design": {"channel": "GaN", "host": "Nb", "guest": "Sc", "share": 0.4, "nitrogen": 0}, "what": "one cell of amorphous Nb₀.₆Sc₀.₄O₂.₁", "formula": "Nb19Sc13O67", "method": "Quenched from the melt with the learned potential PET-MAD, which also gave the vibrations, and relaxed with its cell in r²SCAN (our DFT code). The gap with vibrations is from one snapshot, so its difference from the gap at rest is noisy. A gap is at Γ. It passes over one filled level for every 20 anions, and up to as many empty ones that are spread over fewer than ten atoms. Our DFT code is version 0.2.0, and VASP is version 6.6.1, in our patched build r10. PET-MAD gives forces in two ways, as the gradient of its energy and by a quicker direct prediction, which needn't agree with it. This cell was quenched with the gradient, and the glasses in the method's own check against measurements with the direct forces. The optical permittivity is from r²SCAN in VASP.", "check_against_measurements": {"summary": "Barriers for holes were compared with 18 photoemission values from three groups, mostly of simple oxides on GaN. A change of insulator within one group's values was 0.63 eV off, against 1.03 eV for predicting no change, but among the metal oxides alone it was hardly better than predicting no change. Barriers for electrons failed the same check (1.6 eV off, no better than no change), and oxynitrides, the interface's own dipole and the other properties are unchecked.", "properties": {"barrier for holes": {"bar": "missed, with an error in a change of 0.63 eV, where 0.5 was allowed and predicting no change gives 1.03", "least_change_taken_as_resolved": "0.65 eV"}}, "failed": {"barrier for electrons": "an error in a change of 1.63 eV, against a bar of 0.50 and 1.60 for predicting no change"}}, "known_limit": "Against 12 measured cases on GaN and SiC, ten of this method's conduction edges were within about 0.8 eV, as often high as low. MgO's was about 3 eV too low, and that of an oxide of Al and Ti 1.5 eV too high. So a change in the barrier for electrons between insulators was no better than predicting none.", "caveats": ["By our own rule, a cell is partly crystallised if its cations' strongest Bragg peak is over half a perfect crystal's. Glassy ones have 0.15 to 0.4 of it, and some lie between.", "The hybrid's gaps of these glasses can miss those of real films by about 2 eV either way. Silica's is 9.9 eV against a measured 8.9 (Afanas'ev and Stesmans, 2000), and MgO's barriers on GaN are 2.3 eV for holes and 0.1 for electrons, against a measured 1.2 and 2.8 (Supardan and colleagues, 2019)."], "quench_ps": 13.8, "partly_crystallised": false, "density_g_cm3": 4.024, "optical_permittivity_zz": 4.188, "gap_ev": {"r2scan": 3.516, "hse06": 4.542, "dielectric_dependent_pbe0": 5.209, "dielectric_dependent_pbe0_with_vibrations": 5.037}, "cations": {"Nb": {"anions_around": 5.526, "median_bond_angstrom": 1.96}, "Sc": {"anions_around": 5.615, "median_bond_angstrom": 2.108}}, "largest_force_left_ev_angstrom": 0.043, "structure_from_learned_potential": {"lattice_angstrom": [[11.261, 0.0, 0.0], [0.0, 11.261, 0.0], [0.0, 0.0, 11.261]], "sites_fractional": [["O", 0.8321, 0.3682, 0.6643], ["O", 0.8476, 0.6165, 0.3084], ["O", 0.5979, 0.649, 0.8063], ["Nb", 0.9578, 0.306, 0.5504], ["Nb", 0.0882, 0.6165, 0.6274], ["O", 0.6354, 0.4738, 0.2259], ["Sc", 0.5591, 0.8697, 0.446], ["Nb", 0.5107, 0.4863, 0.1258], ["O", 0.7033, 0.8006, 0.3756], ["O", 0.6262, 0.0372, 0.4755], ["Sc", 0.1802, 0.4475, 0.4191], ["O", 0.3299, 0.1129, 0.4241], ["O", 0.3937, 0.6032, 0.1584], ["Nb", 0.1231, 0.1158, 0.0726], ["O", 0.4109, 0.5713, 0.6782], ["O", 0.6375, 0.0299, 0.0601], ["O", 0.1479, 0.7418, 0.9316], ["O", 0.3657, 0.4422, 0.4194], ["O", 0.9269, 0.2881, 0.8825], ["O", 0.0677, 0.5593, 0.7753], ["Nb", 0.108, 0.8675, 0.2454], ["Sc", 0.9789, 0.6235, 0.9201], ["O", 0.4407, 0.3422, 0.1077], ["O", 0.4907, 0.9223, 0.2941], ["O", 0.8168, 0.5239, 0.8783], ["O", 0.8159, 0.4018, 0.4526], ["O", 0.0524, 0.0169, 0.3076], ["O", 0.4315, 0.8863, 0.8357], ["Nb", 0.1624, 0.1116, 0.3987], ["O", 0.1007, 0.0571, 0.91], ["Sc", 0.3864, 0.7754, 0.2413], ["O", 0.4331, 0.355, 0.8511], ["Nb", 0.6785, 0.3945, 0.5522], ["O", 0.9704, 0.1521, 0.1069], ["Nb", 0.2351, 0.6411, 0.0324], ["Nb", 0.7962, 0.3669, 0.8343], ["Sc", 0.5533, 0.2473, 0.765], ["O", 0.5813, 0.5342, 0.5208], ["O", 0.2195, 0.737, 0.1721], ["Nb", 0.8002, 0.0722, 0.1038], ["O", 0.0454, 0.4599, 0.5442], ["O", 0.5016, 0.1615, 0.2905], ["Sc", 0.81, 0.9117, 0.8168], ["Sc", 0.568, 0.8091, 0.7427], ["Nb", 0.3886, 0.0574, 0.2502], ["Sc", 0.3828, 0.2324, 0.984], ["O", 0.4414, 0.7125, 0.412], ["O", 0.9576, 0.703, 0.5824], ["O", 0.8509, 0.0368, 0.9416], ["O", 0.3979, 0.0682, 0.0779], ["O", 0.1077, 0.5292, 0.2916], ["O", 0.9047, 0.3966, 0.2143], ["O", 0.8081, 0.091, 0.7209], ["O", 0.5847, 0.5234, 0.9817], ["O", 0.8651, 0.7552, 0.8824], ["O", 0.3525, 0.5797, 0.9204], ["Sc", 0.5145, 0.181, 0.4704], ["Nb", 0.9609, 0.5458, 0.2079], ["O", 0.1032, 0.2673, 0.4313], ["O", 0.0932, 0.8118, 0.4203], ["Sc", 0.7208, 0.669, 0.9564], ["O", 0.1086, 0.5428, 0.0493], ["O", 0.4704, 0.1027, 0.8606], ["O", 0.6127, 0.4224, 0.7249], ["O", 0.6063, 0.3258, 0.4162], ["O", 0.2327, 0.5903, 0.5266], ["O", 0.214, 0.2389, 0.005], ["O", 0.2254, 0.1399, 0.2253], ["O", 0.6781, 0.2689, 0.8924], ["O", 0.701, 0.8958, 0.6638], ["O", 0.8231, 0.9413, 0.1993], ["O", 0.751, 0.2004, 0.1921], ["O", 0.8831, 0.6071, 0.0693], ["O", 0.1366, 0.9455, 0.0979], ["O", 0.883, 0.9358, 0.5137], ["O", 0.4317, 0.1608, 0.64], ["O", 0.4481, 0.8349, 0.0757], ["Nb", 0.7945, 0.7694, 0.2447], ["Nb", 0.7722, 0.0477, 0.5662], ["O", 0.1192, 0.0204, 0.5307], ["O", 0.9849, 0.9367, 0.7412], ["O", 0.8638, 0.1739, 0.4908], ["O", 0.6899, 0.7334, 0.127], ["Nb", 0.482, 0.5204, 0.8213], ["O", 0.1472, 0.7823, 0.6701], ["Nb", 0.5125, 0.9501, 0.9837], ["Nb", 0.0347, 0.8692, 0.5603], ["Sc", 0.9662, 0.1254, 0.8156], ["Nb", 0.3963, 0.0145, 0.7142], ["O", 0.6438, 0.23, 0.607], ["O", 0.9791, 0.7679, 0.2119], ["O", 0.2405, 0.0036, 0.7323], ["O", 0.6471, 0.8607, 0.9002], ["Nb", 0.4151, 0.5728, 0.5035], ["O", 0.4626, 0.897, 0.6084], ["O", 0.2741, 0.9135, 0.2967], ["Sc", 0.1318, 0.8958, 0.8279], ["Sc", 0.746, 0.3481, 0.287], ["O", 0.0244, 0.227, 0.6699]]}, "structure_after_r2scan": {"lattice_angstrom": [[11.086, 0.073, 0.187], [0.073, 11.17, -0.026], [0.187, -0.026, 11.407]], "sites_fractional": [["O", 0.8366, 0.3726, 0.666], ["O", 0.8366, 0.6008, 0.3044], ["O", 0.5999, 0.6485, 0.8041], ["Nb", 0.967, 0.303, 0.5552], ["Nb", 0.0915, 0.6154, 0.6355], ["O", 0.635, 0.4611, 0.2166], ["Sc", 0.5585, 0.8725, 0.438], ["Nb", 0.5117, 0.4838, 0.1193], ["O", 0.7022, 0.7941, 0.3672], ["O", 0.6289, 0.0372, 0.4738], ["Sc", 0.1861, 0.4487, 0.4215], ["O", 0.3353, 0.1128, 0.421], ["O", 0.3956, 0.6063, 0.1555], ["Nb", 0.1203, 0.1122, 0.077], ["O", 0.4138, 0.5769, 0.6769], ["O", 0.6274, 0.0302, 0.0538], ["O", 0.149, 0.7464, 0.9396], ["O", 0.3753, 0.4439, 0.4174], ["O", 0.9253, 0.2893, 0.8812], ["O", 0.0718, 0.5612, 0.7829], ["Nb", 0.104, 0.8668, 0.256], ["Sc", 0.9782, 0.6291, 0.9276], ["O", 0.4309, 0.3449, 0.1016], ["O", 0.4945, 0.9246, 0.2858], ["O", 0.8211, 0.5252, 0.8925], ["O", 0.8279, 0.3975, 0.4515], ["O", 0.0463, 0.0192, 0.3169], ["O", 0.4232, 0.8874, 0.8306], ["Nb", 0.165, 0.1087, 0.3992], ["O", 0.1014, 0.0488, 0.9171], ["Sc", 0.3881, 0.7779, 0.2393], ["O", 0.4283, 0.3559, 0.8432], ["Nb", 0.6872, 0.3948, 0.5511], ["O", 0.963, 0.145, 0.1063], ["Nb", 0.2364, 0.6457, 0.0386], ["Nb", 0.7949, 0.3714, 0.8355], ["Sc", 0.556, 0.246, 0.7615], ["O", 0.5879, 0.5349, 0.5209], ["O", 0.2172, 0.7359, 0.1814], ["Nb", 0.792, 0.0665, 0.101], ["O", 0.0527, 0.4604, 0.5524], ["O", 0.5024, 0.168, 0.2843], ["Sc", 0.8078, 0.9136, 0.8159], ["Sc", 0.5648, 0.8068, 0.7381], ["Nb", 0.3917, 0.062, 0.2446], ["Sc", 0.3755, 0.2367, 0.9779], ["O", 0.4438, 0.7132, 0.4069], ["O", 0.9587, 0.7039, 0.5952], ["O", 0.8474, 0.0379, 0.9394], ["O", 0.3895, 0.0745, 0.0727], ["O", 0.1059, 0.5267, 0.2979], ["O", 0.9112, 0.3926, 0.1988], ["O", 0.809, 0.0943, 0.7236], ["O", 0.5847, 0.5157, 0.9731], ["O", 0.8624, 0.7565, 0.8813], ["O", 0.3541, 0.5834, 0.9231], ["Sc", 0.5166, 0.1827, 0.4647], ["Nb", 0.9653, 0.5428, 0.208], ["O", 0.1106, 0.2694, 0.434], ["O", 0.1017, 0.8086, 0.428], ["Sc", 0.7111, 0.6725, 0.9533], ["O", 0.1084, 0.5458, 0.056], ["O", 0.4678, 0.1028, 0.8549], ["O", 0.6163, 0.4219, 0.7232], ["O", 0.6143, 0.3264, 0.4171], ["O", 0.2382, 0.5916, 0.5289], ["O", 0.204, 0.2395, 0.0055], ["O", 0.223, 0.142, 0.2276], ["O", 0.6752, 0.2702, 0.8898], ["O", 0.6978, 0.9034, 0.6682], ["O", 0.8124, 0.926, 0.1805], ["O", 0.7466, 0.1922, 0.1989], ["O", 0.8846, 0.6325, 0.0823], ["O", 0.1334, 0.9426, 0.109], ["O", 0.8855, 0.9355, 0.5218], ["O", 0.4355, 0.1629, 0.6364], ["O", 0.4322, 0.8392, 0.0688], ["Nb", 0.7861, 0.7533, 0.2314], ["Nb", 0.7712, 0.0522, 0.5717], ["O", 0.1232, 0.02, 0.5323], ["O", 0.989, 0.9381, 0.7437], ["O", 0.8747, 0.1712, 0.4966], ["O", 0.6673, 0.7199, 0.1257], ["Nb", 0.4802, 0.5209, 0.8165], ["O", 0.1548, 0.7812, 0.6721], ["Nb", 0.5032, 0.9528, 0.9773], ["Nb", 0.038, 0.8687, 0.5662], ["Sc", 0.9709, 0.1235, 0.8186], ["Nb", 0.3949, 0.0166, 0.7088], ["O", 0.6528, 0.2279, 0.6033], ["O", 0.9737, 0.7675, 0.234], ["O", 0.2363, 0.0132, 0.7278], ["O", 0.6401, 0.8579, 0.8968], ["Nb", 0.4197, 0.5759, 0.5008], ["O", 0.4611, 0.8938, 0.6046], ["O", 0.2733, 0.9205, 0.2998], ["Sc", 0.1388, 0.8931, 0.8264], ["Sc", 0.7524, 0.3461, 0.2851], ["O", 0.0322, 0.2259, 0.6737]]}, "run_times": ["r²SCAN and HSE06 on the channel's crystal in our DFT code (4 atoms): 11 s on 16 vCPUs (Intel Xeon).", "melt and quench of the insulator on the channel with PET-MAD, 10 runs (282 atoms): 1,311 to 2,755 s each on 16 vCPUs (AMD EPYC).", "r²SCAN relaxation of the stack in our DFT code, 10 runs (372 atoms): 383 to 1,367 s each on 16 vCPUs (AMD EPYC, Intel Xeon).", "melt, quench and vibrations of the glass with PET-MAD, on its energy's gradient, 6 runs (99 atoms): 1,687 to 1,873 s each on 4 vCPUs (Intel Xeon).", "r²SCAN relaxation of the glass in our DFT code, 6 runs (99 atoms): 183 to 858 s each on 16 vCPUs (AMD EPYC, Intel Xeon).", "levels of the glass in our DFT code, once with HSE06 and twice with dielectric-dependent PBE0, 6 runs (99 atoms): 219 to 718 s each on 16 vCPUs (AMD EPYC, Intel Xeon)."]}